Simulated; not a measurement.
{"title": "Selective deposition: binding and first reactions of Mn(EtCp)₂ [bis(ethylcyclopentadienyl)manganese] on bare Ru(0001)", "notation": "A star marks what is bound to the surface. EtCp is ethylcyclopentadienyl.", "series": [{"series": "Selective deposition: Mn(EtCp)₂ [bis(ethylcyclopentadienyl)manganese] on each surface", "what_changes": "the surface"}, {"series": "Selective deposition: each precursor on bare Ru(0001)", "what_changes": "the precursor"}], "method": {"slab": "The slab was cut from the bulk crystal, with 4 atomic layers. The lowest 2 are held at the bulk's places. For this record DFT relaxed all but the 32 held atoms of the slab's 64 (Ru₆₄), in a periodic cell of 10.79 by 10.79 Å at 120° (1.01 nm²) that is 30 Å high.", "dft": "Plane-wave PAW DFT, with a cutoff of 510 eV (around which the plane waves fade out), a 3×3 mesh of k-points shifted from Γ by 0.5 and 0.5 of a step, Gaussian smearing of 0.2 eV and a dipole correction. Each gas is one molecule in a box, at the same cutoff. Structures were converged on r²SCAN+rVV10's own forces, to 0.03 eV/Å unless a doubt says otherwise, by our optimiser, in which a learned potential only chooses the next point. Each energy is then a single point with a search for lower electronic states, magnetic ones included. The values in optB88-vdW, rev-vdW-DF2 and RPBE are such single points on r²SCAN+rVV10's structures, and not those methods' own minima or saddles. RPBE has no dispersion term, so can put a state that dispersion binds, as it does a large adsorbed molecule, far too high.", "search_for_poses": "Poses of the whole molecule were proposed by the learned potential PET-MAD-S 1.6.0 and another learned potential, from 240 starts and by brief heating. DFT relaxed 7 of the lowest. The bound state is the lowest that stayed whole, of those and of the reactions' own starts, and a lower one may exist.", "search_for_reactions": "The sorts of reaction were chosen by rule, from the molecule's groups and the face's sites. Each was searched with the potential PET-MAD (PET-MAD-S 1.6, learned from r²SCAN without spin), with D3(BJ) added, from many docked starts at a few sites of each kind and from the lowest poses, by climbing from half-made bonds and by driving them. DFT followed the likeliest paths of the likeliest sorts, going by their tops and by how firmly their products are held. A product is its own path's, where one was joined, and a lower one may lie at another site. A saddle has a negative curvature in DFT, and was followed down on both sides. No barrier was searched for between the gas, the bound state and a path's own start. A lower path, or another reaction altogether, may exist.", "warnings": "The optimiser's points go through the program's interface for dynamics, which can warn of a trajectory's energy whenever the search jumps to an unrelated structure. A real change of electronic state at a given structure shows against its single point, and is then listed as a doubt.", "states": "All of these are r²SCAN+rVV10's, unless a key names another method. An atom's number is its place in the cell, and a bonded neighbour is any atom within about 1.3 times the sum of the covalent radii, which at a saddle can be a mere contact. Energies count from the surface before the step, with any arriving gas far away. An imaginary wavenumber is from DFT's curvature along a direction that the optimiser's model gave, so its size is a lower limit. Atoms' moments are Hirshfeld's. Where a molecule has no bound empty level, its LUMO is a state of its box. A d band's centre is taken from 10 eV below the Fermi level to 5 eV above. The dipole is the whole cell's, and is positive where its positive end is on top. Lists of vibrations hold the other atoms still, and so can give a smaller imaginary one. Positions are those of the molecule and the atoms that hold it, with the vacuum along +z."}, "known_errors": ["This method's transition states missed our check against measurements: r²SCAN+rVV10 put 18 of 19, mostly of small molecules on silicon and metals, lower against the gas than experiments do, and was off by 0.38 eV on average (76% of their mean size, or 3.7 decades in a rate at 250 °C), and rev-vdW-DF2 by 0.30 eV (59%). A second check judged r²SCAN+rVV10's mean errors by pass marks that we fixed beforehand. Its measurements are mostly of small molecules, and its desorptions mostly of weakly bound ones, near 200 K. The 55 free-energy barriers to desorption from metals were 22% off, mostly too high, which passes, but is no better than guessing one value for all (rev-vdW-DF2 was 30% off, mostly too low, and misses). Without Au and Ag r²SCAN+rVV10's error is 32%, which would miss. The 31 on bare oxides and graphite were 18% off, which passes (rev-vdW-DF2 was 29% off, and misses). The 20 prefactors of desorption were 1.5 decades off, mostly too high, which only just passes, but is no better than guessing one value for all. The 16 free-energy barriers to a first reaction on metals were 26% off, mostly too low, which misses (rev-vdW-DF2 was 26% off, mostly too low, and misses). The 14 free-energy barriers to a layer's decomposition on metals were 51% off, mostly too high, which misses, and is no better than guessing one value for all (rev-vdW-DF2 was 50% off, and misses). The worst was four times too high, in a perfect layer that left its fragments no free site, and 3 more layers gave no value. The 10 chances that a precursor reacts at a collision were 4.2 decades off, too high in 8, which misses, and is no better than guessing one value for all (rev-vdW-DF2 was 4.0 decades off, too high in 8, and misses). About half of those references are our estimates from the dose that saturates a face, whereas the calculation is for its best site. The 12 chances that H₂ or CH₄ reacts at a collision with a metal were 1.6 decades off, too high in 12, which passes (rev-vdW-DF2 was 1.0 decades off, too high in 10, and passes). The 43 full layers' densities were 27% off, which misses. On metals the outcome was right for 42 of 43 molecules that react on heating, and 18 of 27 that leave whole, which misses. Another 5 of its slowest cases hadn't ended. No rate was checked for a precursor of Mo, Ru or Hf, on a native oxide, or for any precursor on a layer.", "In r²SCAN+rVV10, 39 bound states moved by 0.02 eV on average (1% of the binding), and by 0.2 eV at most. The tops of 34 fastest reactions moved by 0.11 eV (11% of the barrier): four were lower by 0.1 to 0.5 eV, and three were higher, the worst by 0.8 and 1.2 eV. Once a slower reaction's top fell by 0.5 eV, which made it the fastest. Both searches share their potentials and their rules for sites, so they can miss the same path.", "Outside the rates, energies are electronic ones, extrapolated to no smearing, with no zero-point, thermal or entropy terms and no spin–orbit coupling. They hold for this slab and coverage, and the slab's size wasn't varied for this case.", "The face is one ideal slab, without steps, defects or impurities other than any that its description names, and it carries one such molecule in each cell.", "These are calculated steps on ideal slabs, and no forecast of whether or where a film grows, even where the methods agree. A rule that we built on such steps called 22 of 50 published cases of selective deposition rightly (44%), where always saying “no selectivity” gets 25."], "doubts": ["Some of these results are doubtful; see the notes after them."], "binding": {"value": {"quantity": "adsorption energy, which is negative where it binds. With its sign turned it's the barrier to desorption, if none lies in the way of adsorption", "eV": {"r²SCAN+rVV10": -4.54, "optB88-vdW": -4.07, "rev-vdW-DF2": -4.27, "RPBE": -0.85}, "agreement": "The slab's 3 methods with dispersion agree on the sign, and span 0.47 eV, or 10% of r²SCAN+rVV10's value. RPBE, without dispersion, has the same sign as r²SCAN+rVV10."}, "relaxed_poses_above_the_lowest_in_r²SCAN+rVV10_eV": "0.00, 0.02, 0.50, 2.01, 2.01, 2.16, 2.22. These are the relaxations' own energies, before any search for a lower magnetic state.", "held_by": "3 bonds between its Mn and the face's Ru and 9 bonds between its C and the face's Ru", "shortest_distances_Å": {"its Mn to the face's Ru": 2.42, "its C to the face's Ru": 2.24}, "its_most_stretched_bond": "Mn–C, by 64%", "states": {"the surface alone": {"bonded_neighbours_Å": {"Ru49": "9 Ru at 2.57 to 2.70", "Ru50": "9 Ru at 2.57 to 2.70"}, "bader_charges_e": {"Ru49": -0.06, "Ru50": -0.06}, "work_function_eV": 5.15, "d_band_centres_from_the_fermi_level_eV": {"Ru49": -1.65, "Ru50": -1.65}, "dipole_e_Å": 0.02}, "the free molecule": {"bonded_neighbours_Å": {"Mn65": "9 C at 2.28 to 2.46"}, "bader_charges_e": {"Mn65": 1.23}, "moments_muB": {"molecule": 5.0, "Mn65": 4.41}, "homo_lumo_gap_eV": {"r²SCAN+rVV10": 1.81}}, "the bound molecule": {"bonded_neighbours_Å": {"Ru49": "Mn65 2.42, 9 Ru at 2.54 to 2.85", "Ru50": "Mn65 2.52, 9 Ru at 2.54 to 2.85", "Mn65": "C82 2.17, C66 2.19, Ru49 2.42, Ru50 2.52, Ru61 2.72"}, "bader_charges_e": {"Ru49": -0.18, "Ru50": -0.17, "Mn65": 0.93, "sum over the atoms from the gas": -0.2}, "moments_muB": {"cell": 3.21, "Ru49": -0.23, "Ru50": -0.21, "Mn65": 3.71}, "work_function_eV": 3.35, "dipole_e_Å": 1.01}}, "vibrations": {"method": "r²SCAN+rVV10, harmonic, with imaginary wavenumbers written as negative", "moving_atoms": "C14H18Mn", "zero_point_energy_less_the_reactants_eV": -0.13, "wavenumbers_per_cm": [3179, 3177, 3163, 3156, 3150, 3131, 3098, 3096, 3074, 3069, 3023, 3000, 2996, 2987, 2950, 2936, 2620, 2469, 1497, 1492, 1490, 1486, 1476, 1471, 1453, 1435, 1398, 1393, 1384, 1380, 1336, 1332, 1330, 1315, 1286, 1284, 1277, 1255, 1196, 1189, 1178, 1176, 1165, 1090, 1082, 1079, 1069, 1067, 1017, 1009, 998, 995, 964, 959, 941, 931, 875, 847, 824, 814, 791, 778, 766, 749, 736, 686, 651, 636, 622, 607, 590, 583, 575, 569, 436, 426, 359, 344, 320, 305, 273, 272, 254, 240, 218, 205, 177, 171, 156, 137, 121, 111, 106, 94, 78, 69, 66, 58, 54]}, "positions_Å": "Ru49 1.38 0.71 12.26; Ru50 -0.01 3.20 12.29; Ru53 4.02 0.75 12.33; Ru54 2.67 3.12 12.40; Ru57 -4.04 0.75 12.31; Ru58 5.36 3.15 12.30; Ru61 -1.36 0.77 12.46; Ru62 -2.69 3.14 12.34; Mn65 0.45 1.70 14.26; C66 2.24 2.05 15.48; C67 2.94 0.84 15.34; C68 2.69 -0.49 15.97; C69 1.28 -0.71 16.51; C70 4.11 1.08 14.55; C71 4.13 2.49 14.19; C72 2.92 3.09 14.72; H73 1.55 2.27 16.29; H74 3.42 -0.63 16.77; H75 2.92 -1.27 15.23; H76 1.19 -1.70 16.96; H77 1.02 0.03 17.27; H78 0.55 -0.66 15.69; H79 5.00 0.48 14.72; H80 5.07 3.11 14.25; H81 2.83 4.14 14.94; C82 -1.18 1.74 15.69; C83 -1.79 2.99 15.49; C84 -1.41 4.27 16.14; C85 -2.60 5.18 16.45; C86 -2.87 2.82 14.57; C87 -2.90 1.42 14.16; C88 -1.78 0.75 14.81; H89 -0.56 1.50 16.55; H90 -0.83 4.07 17.04; H91 -0.74 4.81 15.45; H92 -3.33 4.67 17.08; H93 -3.09 5.51 15.53; H94 -2.26 6.08 16.97; H95 -3.74 3.46 14.63; H96 -3.89 0.84 14.20; H97 -1.79 -0.31 15.02"}, "reactions": [{"sort": "scission of one of its C–H bonds", "equation": "Mn(EtCp)₂ → C₁₄H₁₇Mn* + H*, by C–H scission", "reacting_bonds": {"where_the_path's_search_began": "at a C bonded to two C, one H and one Mn, over one Ru atom", "bonds_to_break": ["C87–H96"], "pairs_that_the_search_drew_together": ["H96–Ru57", "C87–Ru57"]}, "outcome": "One saddle was found on the path. The product has a lower form, which a learned potential found and DFT relaxed, and the way to it wasn't calculated. The reaction energy is that form's.", "doubts": ["Some of these results are doubtful; see the notes after them."], "values": [{"quantity": "barrier, from the bound molecule to the highest saddle", "eV": {"r²SCAN+rVV10": 0.26, "optB88-vdW": 0.31, "rev-vdW-DF2": 0.27, "RPBE": 0.28}, "agreement": "The slab's 3 methods with dispersion span 0.05 eV, or 19% of r²SCAN+rVV10's value."}, {"quantity": "energy of the highest saddle, from the reactants apart", "eV": {"r²SCAN+rVV10": -4.28, "optB88-vdW": -3.77, "rev-vdW-DF2": -4.0, "RPBE": -0.57}, "agreement": "The slab's 3 methods with dispersion agree on the sign, and span 0.51 eV, or 12% of r²SCAN+rVV10's value. RPBE, without dispersion, has the same sign as r²SCAN+rVV10."}, {"quantity": "reaction energy with all the products on the surface, from the reactants apart", "eV": {"r²SCAN+rVV10": -5.26, "optB88-vdW": -4.54, "rev-vdW-DF2": -4.85, "RPBE": -1.25}, "agreement": "The slab's 3 methods with dispersion agree on the sign, and span 0.72 eV, or 14% of r²SCAN+rVV10's value. RPBE, without dispersion, has the same sign as r²SCAN+rVV10."}], "states": [{"state": "the path's start", "is": "a minimum", "energy_eV": -4.54, "lengths_Å": {"C87–H96": 1.15, "H96–Ru57": 1.9, "C87–Ru57": 2.27}, "bonded_neighbours_Å": {"Ru57": "H96 1.90, C87 2.27, 9 Ru at 2.57 to 2.77", "C87": "H96 1.15, C88 1.46, C86 1.46, Ru57 2.27, Ru61 2.37, Ru62 2.53", "H96": "C87 1.15, Ru57 1.90"}, "bader_charges_e": {"Ru57": 0.03, "C87": -0.21, "H96": 0.01, "sum over the atoms from the gas": -0.21}, "moments_muB": {"cell": 3.22, "Ru57": -0.02, "C87": 0.01, "H96": 0.0}, "work_function_eV": 3.35, "dipole_e_Å": 1.01, "other_bonds_since_the_reactants": "Ru49–Mn65, Ru50–Mn65, Ru53–C70, Ru54–C71, Ru54–C72, Ru58–C71, Ru58–H80, Ru61–Mn65 and 4 more formed, and Mn65–C67, Mn65–C70, Mn65–C71, Mn65–C86 and Mn65–C87 parted"}, {"state": "the saddle", "is": "a saddle", "energy_eV": -4.28, "lengths_Å": {"C87–H96": 1.54, "H96–Ru57": 1.65, "C87–Ru57": 2.06}, "imaginary_wavenumber_per_cm": 853, "bonded_neighbours_Å": {"Ru57": "H96 1.65, C87 2.06, 9 Ru at 2.64 to 2.77", "C87": "C88 1.46, C86 1.46, Ru57 2.06, Ru61 2.34, Ru62 2.46", "H96": "Ru57 1.65"}, "bader_charges_e": {"Ru57": 0.1, "C87": -0.26, "H96": -0.04, "sum over the atoms from the gas": -0.32}, "moments_muB": {"cell": 3.27, "Ru57": -0.01, "C87": 0.01, "H96": 0.0}, "work_function_eV": 3.41, "dipole_e_Å": 0.97, "other_bonds_since_the_reactants": "Ru49–Mn65, Ru50–Mn65, Ru53–C70, Ru54–C71, Ru54–C72, Ru58–C71, Ru58–H80, Ru61–Mn65 and 4 more formed, and Mn65–C67, Mn65–C70, Mn65–C71, Mn65–C86 and Mn65–C87 parted"}, {"state": "the path's end", "is": "a minimum", "energy_eV": -5.0, "lengths_Å": {"C87–H96": 2.62, "H96–Ru57": 1.86, "C87–Ru57": 2.05}, "bonded_neighbours_Å": {"Ru57": "H96 1.86, C87 2.05, 9 Ru at 2.63 to 2.76", "C87": "C86 1.46, C88 1.46, Ru57 2.05, Ru62 2.38, Ru61 2.42", "H96": "Ru57 1.86, Ru56 1.87, Ru60 1.91"}, "bader_charges_e": {"Ru57": 0.21, "C87": -0.3, "H96": -0.27, "sum over the atoms from the gas": -0.6}, "moments_muB": {"cell": 3.32, "Ru57": -0.03, "C87": 0.02, "H96": 0.0}, "work_function_eV": 3.48, "dipole_e_Å": 0.94, "other_bonds_since_the_reactants": "Ru49–Mn65, Ru50–Mn65, Ru53–C70, Ru54–C71, Ru54–C72, Ru56–H96, Ru58–C71, Ru58–H80 and 6 more formed, and Mn65–C67, Mn65–C70, Mn65–C71, Mn65–C86 and Mn65–C87 parted"}, {"state": "the settled product", "bonded_neighbours_Å": {"Ru57": "C87 2.04, 9 Ru at 2.58 to 2.75", "C87": "C88 1.45, C86 1.46, Ru57 2.04, Ru62 2.40, Ru61 2.50", "H96": "Ru55 1.89, Ru60 1.89, Ru56 1.90"}, "bader_charges_e": {"Ru57": 0.15, "C87": -0.3, "H96": -0.3}, "moments_muB": {"cell": 3.75, "Ru57": -0.02, "C87": 0.01, "H96": 0.0}, "work_function_eV": 3.27, "dipole_e_Å": 1.04}], "vibrations_at_its_top": {"method": "r²SCAN+rVV10, harmonic, with imaginary wavenumbers written as negative", "moving_atoms": "C14H18MnRu", "zero_point_energy_less_the_reactants_eV": -0.24, "wavenumbers_per_cm": [3181, 3166, 3163, 3153, 3150, 3115, 3098, 3095, 3072, 3069, 3020, 2998, 2996, 2988, 2949, 2947, 2696, 1893, 1496, 1491, 1490, 1485, 1477, 1470, 1453, 1433, 1398, 1393, 1384, 1372, 1334, 1331, 1315, 1295, 1287, 1280, 1278, 1245, 1192, 1189, 1172, 1140, 1082, 1080, 1071, 1070, 1062, 1011, 1006, 1002, 996, 994, 957, 940, 927, 879, 846, 813, 790, 780, 776, 746, 737, 692, 652, 637, 632, 630, 609, 593, 577, 567, 557, 441, 423, 362, 347, 325, 306, 305, 278, 273, 256, 241, 216, 214, 191, 178, 173, 156, 148, 137, 119, 117, 107, 96, 87, 74, 64, 57, 56, -854]}, "positions_Å": {"the saddle": "Ru49 12.16 0.72 12.26; Ru50 10.77 3.19 12.29; Ru53 4.01 0.75 12.34; Ru54 13.45 3.13 12.39; Ru57 6.72 0.74 12.40; Ru58 5.35 3.16 12.30; Ru61 9.44 0.77 12.42; Ru62 8.10 3.13 12.33; Mn65 11.15 1.67 14.27; C66 12.94 2.05 15.46; C67 13.65 0.84 15.33; C68 13.40 -0.49 15.96; C69 12.00 -0.72 16.50; C70 14.82 1.09 14.56; C71 14.85 2.51 14.21; C72 13.63 3.10 14.72; H73 12.24 2.27 16.27; H74 14.14 -0.63 16.76; H75 13.63 -1.26 15.21; H76 11.92 -1.71 16.95; H77 11.73 0.02 17.26; H78 11.26 -0.68 15.69; H79 15.72 0.51 14.74; H80 15.79 3.12 14.28; H81 13.52 4.15 14.94; C82 9.48 1.62 15.68; C83 8.85 2.86 15.52; C84 9.18 4.12 16.25; C85 7.99 5.06 16.45; C86 7.82 2.73 14.53; C87 7.84 1.37 14.02; C88 8.92 0.68 14.71; H89 10.05 1.34 16.55; H90 9.65 3.87 17.21; H91 9.94 4.66 15.66; H92 7.18 4.56 16.99; H93 7.60 5.41 15.49; H94 8.30 5.94 17.02; H95 6.96 3.38 14.56; H96 6.70 0.33 14.00; H97 8.91 -0.39 14.89", "the settled product": "Ru49 1.34 0.80 12.34; Ru50 10.81 3.12 12.27; Ru51 9.44 5.49 12.31; Ru52 2.69 -1.60 12.32; Ru53 4.08 0.76 12.30; Ru54 2.69 3.11 12.37; Ru55 12.12 5.45 12.33; Ru56 5.41 -1.57 12.30; Ru57 6.74 0.78 12.32; Ru60 8.10 -1.58 12.31; Ru61 9.43 0.79 12.35; Ru62 8.04 3.11 12.36; Mn65 9.62 3.96 14.31; C66 1.64 1.23 14.50; C67 2.70 0.26 14.51; C68 2.57 -1.15 14.98; C69 1.23 -1.50 15.61; C70 3.97 0.95 14.44; C71 3.68 2.39 14.42; C72 2.26 2.57 14.48; H73 0.68 1.05 14.93; H74 3.39 -1.34 15.68; H75 2.80 -1.97 14.22; H76 1.20 -2.56 15.87; H77 1.05 -0.91 16.51; H78 0.41 -1.32 14.91; H79 4.88 0.55 14.87; H80 4.39 3.14 14.76; H81 1.80 3.44 14.93; C82 9.21 1.75 15.75; C83 8.37 2.88 15.75; C84 8.25 3.93 16.83; C85 6.89 3.90 17.52; C86 7.46 2.73 14.63; C87 7.67 1.42 14.02; C88 8.82 0.86 14.71; H89 9.97 1.56 16.50; H90 9.05 3.79 17.56; H91 8.39 4.94 16.41; H92 6.71 2.91 17.95; H93 6.09 4.11 16.81; H94 6.84 4.64 18.32; H95 6.53 3.28 14.60; H96 6.76 -2.34 13.40; H97 9.08 -0.19 14.70"}, "notes_on_the_results": {"doubts": ["In its product's settled form a further bond (Mn–C) is 162% longer than in the gas, and so has all but parted.", "In the saddle the molecule comes within 1.9 Å of its periodic image, so the values are those of a crowded layer."]}}, {"sort": "scission of its Mn–EtCp bond", "equation": "Mn(EtCp)₂ → Mn(EtCp)* + EtCp*", "outcome": "DFT joined no sound path from the reactants to the product. Nor did it find a saddle near the proposed top.", "doubts": ["Some of these results are doubtful; see the notes after them."], "values": [{"quantity": "barrier, from the bound molecule to the constrained top", "eV": {"r²SCAN+rVV10": 0.68, "optB88-vdW": 0.57, "rev-vdW-DF2": 0.56, "RPBE": 0.79}, "agreement": "The slab's 3 methods with dispersion span 0.12 eV, or 18% of r²SCAN+rVV10's value."}, {"quantity": "energy of the constrained top, from the reactants apart", "eV": {"r²SCAN+rVV10": -3.86, "optB88-vdW": -3.51, "rev-vdW-DF2": -3.7, "RPBE": -0.06}, "agreement": "The slab's 3 methods with dispersion agree on the sign, and span 0.35 eV, or 9% of r²SCAN+rVV10's value. RPBE, without dispersion, has the same sign as r²SCAN+rVV10."}, {"quantity": "reaction energy with all the products on the surface, from the reactants apart", "eV": {"r²SCAN+rVV10": -5.25, "optB88-vdW": -5.06, "rev-vdW-DF2": -5.13, "RPBE": -2.15}, "agreement": "The slab's 3 methods with dispersion agree on the sign, and span 0.19 eV, or 4% of r²SCAN+rVV10's value. RPBE, without dispersion, has the same sign as r²SCAN+rVV10."}], "states": [{"state": "the constrained top", "lengths_Å": {"Mn65–C66": 2.56, "Mn65–C67": 3.29, "Mn65–C70": 4.41, "Mn65–C71": 4.65, "Mn65–C72": 3.55, "Mn65–Ru49": 2.34, "C67–Ru53": 2.4}, "bonded_neighbours_Å": {"Ru49": "Mn65 2.34, 9 Ru at 2.51 to 2.96", "Ru53": "C70 2.38, C67 2.40, 9 Ru at 2.62 to 2.75", "Mn65": "C82 2.14, C88 2.36, Ru49 2.34, Ru50 2.41, Ru61 2.67, Ru54 2.91", "C66": "H73 1.10, C72 1.42, C67 1.47, Ru54 2.43", "C67": "C70 1.40, C66 1.47, C68 1.51, Ru53 2.40", "C70": "H79 1.08, C67 1.40, C71 1.47, Ru53 2.38, Ru58 2.46", "C71": "H80 1.09, C72 1.46, C70 1.47, Ru58 2.12", "C72": "H81 1.08, C66 1.42, C71 1.46, Ru54 2.23"}, "bader_charges_e": {"Ru49": -0.16, "Ru53": 0.06, "Mn65": 0.86, "C66": -0.19, "C67": -0.09, "C70": -0.15, "C71": -0.15, "C72": -0.13}, "moments_muB": {"cell": 2.9, "Ru49": -0.32, "Ru53": -0.02, "Mn65": 3.58, "C66": 0.0, "C67": 0.0, "C70": 0.0, "C71": 0.0, "C72": 0.0}, "work_function_eV": 3.33, "dipole_e_Å": 1.01}, {"state": "the surface after the step", "is": "a minimum", "energy_eV": -5.25, "lengths_Å": {"Mn65–C66": 4.27, "Mn65–C67": 5.54, "Mn65–C70": 4.26, "Mn65–C71": 4.8, "Mn65–C72": 4.68, "Mn65–Ru55": 2.54, "C71–Ru51": 2.22}, "bonded_neighbours_Å": {"Ru51": "C71 2.22, C70 2.40, 9 Ru at 2.63 to 2.73", "Ru55": "Mn65 2.54, 9 Ru at 2.58 to 2.79", "Mn65": "C88 2.27, C87 2.27, C82 2.28, C86 2.29, C83 2.31, Ru59 2.53, Ru55 2.54, Ru60 2.56", "C66": "H73 1.09, C72 1.44, C67 1.46, Ru63 2.45", "C67": "C66 1.46, C70 1.47, C68 1.51, Ru52 2.13", "C70": "H79 1.09, C71 1.43, C67 1.47, Ru51 2.40", "C71": "H80 1.08, C70 1.43, C72 1.47, Ru51 2.22", "C72": "H81 1.08, C66 1.44, C71 1.47, Ru63 2.20"}, "bader_charges_e": {"Ru51": 0.08, "Ru55": -0.17, "Mn65": 0.88, "C66": -0.16, "C67": -0.11, "C70": -0.15, "C71": -0.13, "C72": -0.14, "sum over the atoms from the gas": -0.03}, "moments_muB": {"cell": 2.78, "Ru51": -0.02, "Ru55": -0.21, "Mn65": 3.64, "C66": 0.0, "C67": 0.0, "C70": 0.0, "C71": 0.0, "C72": 0.0}, "work_function_eV": 3.88, "cell's_moment_by_method_muB": {"r²SCAN+rVV10": 2.8, "rev-vdW-DF2": 2.5, "optB88-vdW": 2.5, "RPBE": 2.5}, "dipole_e_Å": 0.71, "other_bonds_since_the_reactants": "Ru51–C70, Ru52–C67, Ru59–Mn65, Ru60–Mn65, Ru63–C66 and Ru63–C72 formed"}], "notes_on_the_results": {"doubts": ["Its top is no saddle, but a structure on the way that stands in for one, so it's rough.", "In the surface after the step the molecule comes within 1.4 Å of its periodic image, so the values are those of a crowded layer."]}}], "rates": {"about": "Rates are by transition-state theory, from each named method's energies on r²SCAN+rVV10's structures, with a value for each temperature. The spread is the range of the methods' logarithms. rev-vdW-DF2 and optB88-vdW are close kin, so their agreement shows little. Gases are ideal, with their translation, rigid rotation, symmetry number and spin. Calculated vibrations are r²SCAN+rVV10's harmonic ones, of the whole molecule and of the surface's light atoms that it engages. A small imaginary one counts as real, and any under 50 cm⁻¹ is raised to that. Estimated vibrations come from a rule of ours, which turns a gas's rigid motions into soft vibrations and is fitted to calculated ones, so their prefactors are only typical ones. On 919 calculated states, most of them outside that fit, it misses the free energy's thermal part by 12% on average (about 13-fold in a rate at 280 °C), and by far more with bulky ligands, so it's shifted to match a like calculated state where there is one. Every site is taken to cover 0.2 nm², to match the calculated one, to ignore its neighbours and to trap each molecule that strikes it while it's empty. Desorption follows from that by detailed balance. “At once” marks a constant over kT/h, about 10¹³ s⁻¹, where this theory fails and no spread is given. A reaction's rate is how fast an unreacted site is converted for good, if that were its only reaction. A product can fall back until its by-product leaves, or until a further step uses it up, which is assumed to take a second. Only the time that a site spends unreacted is counted, so a rate can exceed that step's. An H atom that splits off an arriving molecule on a metal is assumed not to return. The rate includes the wait for a molecule, so it can't exceed the collisions, and methods that all reach that limit may still differ on the barrier. Tunnelling, other conformers and a weakly bound molecule's free gliding are left out, so the spread isn't the whole error. These are single steps on an ideal face, and not rates of growth.", "celsius": [150, 250, 350, 450], "gas_pressure_Pa": 10, "log10_collisions_with_a_site_per_second": [4.2, 4.2, 4.1, 4.1], "the_whole_molecule": {"vibrations": "calculated", "entropy_of_adsorption_J_per_mol_K_at_250_C_and_1_bar": -264, "desorption": {"log10_prefactor_per_second_at_250_C": 21.7, "arrhenius_activation_energy_eV_at_250_C": {"r²SCAN+rVV10": 4.61, "rev-vdW-DF2": 4.34, "optB88-vdW": 4.14}, "log10_rate_constant_per_second": {"r²SCAN+rVV10": [-33.2, -22.7, -15.6, -10.5], "rev-vdW-DF2": [-30.0, -20.1, -13.4, -8.6], "optB88-vdW": [-27.7, -18.2, -11.8, -7.2], "spread": [5.5, 4.5, 3.8, 3.3]}}, "log10_share_of_sites_taken_if_it_did_not_react": {"r²SCAN+rVV10": [0.0, 0.0, 0.0, 0.0], "rev-vdW-DF2": [0.0, 0.0, 0.0, 0.0], "optB88-vdW": [0.0, 0.0, 0.0, 0.0], "spread": [0.0, 0.0, 0.0, 0.0]}}, "reactions": [{"equation": "Mn(EtCp)₂ → C₁₄H₁₇Mn* + H*, by C–H scission", "vibrations": "calculated", "over_its_transition_state_from_the_bound_molecule": {"log10_prefactor_per_second_at_250_C": 13.1, "arrhenius_activation_energy_eV_at_250_C": {"r²SCAN+rVV10": 0.18, "rev-vdW-DF2": 0.19, "optB88-vdW": 0.23}, "log10_rate_constant_per_second": {"r²SCAN+rVV10": [10.9, 11.3, 11.6, 11.8], "rev-vdW-DF2": [10.8, 11.2, 11.5, 11.7], "optB88-vdW": [10.3, 10.8, 11.2, 11.5], "spread": [0.6, 0.5, 0.4, 0.3]}}, "log10_reverse_rate_constant_per_second": {"r²SCAN+rVV10": [0.9, 3.2, 4.7, 5.8], "rev-vdW-DF2": [2.4, 4.4, 5.8, 6.8], "optB88-vdW": [3.3, 5.1, 6.4, 7.3], "spread": [2.4, 1.9, 1.7, 1.5]}, "log10_chance_that_a_colliding_molecule_reacts_before_it_leaves": {"r²SCAN+rVV10": [0.0, 0.0, 0.0, 0.0], "rev-vdW-DF2": [0.0, 0.0, 0.0, 0.0], "optB88-vdW": [0.0, 0.0, 0.0, 0.0], "spread": [0.0, 0.0, 0.0, 0.0]}, "log10_rate_per_site_per_second_if_it_were_the_only_reaction": {"r²SCAN+rVV10": [4.2, 4.2, 4.1, 4.1], "rev-vdW-DF2": [4.2, 4.2, 4.1, 4.1], "optB88-vdW": [4.2, 4.2, 4.1, 4.1], "spread": [0.0, 0.0, 0.0, 0.0]}}, {"equation": "Mn(EtCp)₂ → Mn(EtCp)* + EtCp*", "note": "A constrained structure stands in for its transition state, so its rate is rough.", "vibrations": "calculated and estimated", "over_its_transition_state_from_the_bound_molecule": {"log10_prefactor_per_second_at_250_C": 13.1, "log10_rate_constant_per_second": {"r²SCAN+rVV10": [5.2, 6.7, 7.7, 8.5], "rev-vdW-DF2": [6.6, 7.8, 8.7, 9.3], "optB88-vdW": [6.6, 7.8, 8.7, 9.3], "spread": [1.4, 1.1, 1.0, 0.8]}}, "log10_rate_per_site_per_second_if_it_were_the_only_reaction": {"r²SCAN+rVV10": [4.2, 4.2, 4.1, 4.1], "rev-vdW-DF2": [4.2, 4.2, 4.1, 4.1], "optB88-vdW": [4.2, 4.2, 4.1, 4.1], "spread": [0.0, 0.0, 0.0, 0.0]}}]}, "notes_on_the_results": {"doubts": ["The bound molecule comes within 2.0 Å of its periodic image, so its energy includes that contact.", "The bound molecule has a bond far longer than in the gas (Mn–C, by 64%), so it's only loosely called whole. Its binding, and the barriers that count from it, are those of a molecule that has already opened or partly come apart."]}, "run_times": ["placing of the adsorbate's starts, by geometry alone: 6 s on 4 vCPUs (Intel Xeon).", "relaxations with a learned potential, and not DFT, 2 runs (97 atoms): 2 to 46 s each on one shared H100.", "anneals by molecular dynamics, and relaxations with a learned potential, and not DFT, 3 runs (97 atoms): 30 to 47 s each on one shared H100.", "search for poses with the learned potential PET-MAD-S 1.6.0 and D3 (97 atoms): 1,059 s on 16 vCPUs (Intel Xeon).", "r²SCAN+rVV10 relaxation, with the learned potential PET-MAD choosing the steps (64 atoms): 97 s on 16 vCPUs (AMD EPYC).", "r²SCAN+rVV10 single point, with a search for lower electronic states (64 atoms): 640 s on 16 vCPUs (AMD EPYC).", "r²SCAN+rVV10 relaxation of a molecule in the DFT code, with the learned potential PET-MAD choosing the steps (33 atoms): 529 s on 16 vCPUs (AMD EPYC).", "r²SCAN+rVV10 single point of a molecule in the DFT code, with a search for lower electronic states (33 atoms): 244 s on 16 vCPUs (Intel Xeon).", "r²SCAN+rVV10 relaxation, with the learned potential PET-MAD choosing the steps, 9 runs (97 atoms): 495 to 3,761 s each on 32 vCPUs (AMD EPYC, Intel Xeon).", "r²SCAN+rVV10 single point, with a search for lower electronic states, 7 runs (97 atoms): 305 to 739 s each on 32 vCPUs (AMD EPYC, Intel Xeon).", "search for the step's paths with the learned potential PET-MAD and D3(BJ), 2 runs (97 atoms): 3,702 to 8,990 s each on 16 vCPUs (AMD EPYC).", "r²SCAN+rVV10 search for saddles and their ends in the DFT code, with the learned potential PET-MAD choosing the steps, 2 runs (97 atoms): 5,065 to 39,036 s each on 32 vCPUs (AMD EPYC).", "rev-vdW-DF2 single point, with a search for lower electronic states, 4 runs (97 atoms): 158 to 407 s each on 32 vCPUs (AMD EPYC, Intel Xeon).", "optB88-vdW single point, with a search for lower electronic states, 4 runs (97 atoms): 167 to 532 s each on 32 vCPUs (AMD EPYC, Intel Xeon).", "RPBE single point, with a search for lower electronic states, 4 runs (97 atoms): 179 to 416 s each on 32 vCPUs (AMD EPYC, Intel Xeon).", "rev-vdW-DF2 single point of a molecule in the DFT code, with a search for lower electronic states (33 atoms): 147 s on 16 vCPUs (Intel Xeon).", "optB88-vdW single point of a molecule in the DFT code, with a search for lower electronic states (33 atoms): 44 s on 16 vCPUs (AMD EPYC).", "RPBE single point of a molecule in the DFT code, with a search for lower electronic states (33 atoms): 30 s on 16 vCPUs (AMD EPYC).", "rev-vdW-DF2 single point, with a search for lower electronic states (64 atoms): 241 s on 16 vCPUs (AMD EPYC).", "optB88-vdW single point, with a search for lower electronic states (64 atoms): 293 s on 16 vCPUs (AMD EPYC).", "RPBE single point, with a search for lower electronic states (64 atoms): 235 s on 16 vCPUs (AMD EPYC).", "rev-vdW-DF2 single points on 3 structures in the DFT code, with a search for lower electronic states (97 atoms): 1,339 s on 32 vCPUs (Intel Xeon).", "optB88-vdW single points on 3 structures in the DFT code, with a search for lower electronic states (97 atoms): 1,299 s on 32 vCPUs (Intel Xeon).", "RPBE single points on 3 structures in the DFT code, with a search for lower electronic states (97 atoms): 690 s on 32 vCPUs (Intel Xeon).", "search for the lowest product with the learned potential PET-MAD and D3(BJ) (97 atoms): 364 s on 16 vCPUs (Intel Xeon).", "r²SCAN+rVV10 search near a path's top in the DFT code, with the learned potential PET-MAD choosing the steps (97 atoms): 3,226 s on 32 vCPUs (Intel Xeon).", "r²SCAN+rVV10 force constants by finite differences in the DFT code, 9 runs (97 atoms): 2,690 to 8,022 s each on 32 vCPUs (AMD EPYC, Intel Xeon).", "r²SCAN+rVV10 force constants by finite differences in the DFT code, 2 runs (33 to 64 atoms): 433 to 5,725 s each on 16 vCPUs (Intel Xeon)."]}